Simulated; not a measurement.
{"formula": "MgRhSb", "space_group": "F-43m", "property": "Mössbauer parameters", "of": {"nucleus": "121Sb"}, "method": {"name": "r²SCAN", "program": "dft", "known_error": "In our tests its isomer shifts missed 16 measured ones by 0.5 mm/s on average, and its quadrupole couplings missed 83 measured ones of various elements, three of them Sb's, by 10% in the median."}, "notes": ["The parameters are for atoms at rest. Velocities are for the γ ray of 37.13 keV.", "The isomer shift is against InSb, from the density at the nucleus by a straight line that is fitted to the measured shifts of 16 sites. In our tests that line put InSb itself at +0.47 mm/s, and not at zero. How well it ranks similar crystals hasn't been tested.", "The values leave out spin–orbit coupling."], "structure": {"cell": {"a": 6.201}, "sites": [["Mg", "4a", 0, 0, 0], ["Rh", "4c", 0.25, 0.25, 0.25], ["Sb", "4b", 0.5, 0.5, 0.5]], "relaxed_in": "r²SCAN", "starting_structure": "a calculated one, made by putting other elements into a structure from the Materials Project or the Crystallography Open Database and relaxing it with the learned potential PET-OMat"}, "values": {"sites": {"Sb": {"isomer_shift_mm_per_s": 1.72, "quadrupole_coupling_mm_per_s": 0}}}, "ground_state": {"method": "r²SCAN", "program": "dft", "energy_above_hull_meV_per_atom": 31, "magnetic_order": "none"}, "notes_on_the_results": {"notes": ["By Löwdin's projections, Sb's valence shell holds 1.66 s and 3.80 p electrons. These counts move charge from anions to cations, so they compare only between sites with like neighbours, and to about 0.03 electron. In a few test crystals an s electron was worth about −19 mm/s of shift, and a p electron +1."]}, "run_times": {"this_property": ["r²SCAN single point with electric field gradients, 2 runs (3 atoms): 13 s (19×19×19 k-mesh) and 27 s (26×26×26 k-mesh) on 4 vCPUs (AMD EPYC).", "r²SCAN single point (3 atoms, 15×15×15 k-mesh): 8 s on 4 vCPUs (AMD EPYC).", "Together these used 3.2 vCPU-minutes."]}}